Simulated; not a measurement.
{"formula": "Zr2Cu2Ga", "space_group": "Immm", "property": "optical response and colour of a metal", "method": {"name": "r²SCAN", "program": "dft", "known_error": "In our tests on 21 metals, its reflectance near 633 nm missed the measured one by 4 percentage points in the median, but by 19 to 28 in copper, TiN and AuAl₂, and in an earlier test by 38 in VN."}, "notes": ["The spectrum is that of independent particles, without local fields or spin–orbit coupling. The free electrons' damping isn't calculated, but taken as 0.1 eV. The transitions between bands are smeared by 0.1 eV, and their lifetimes, which would smooth peaks and dips, are left out.", "A reflectance is a flat surface's at normal incidence, and the colour is that of its mirror reflection in daylight. They and ε are means over polarisations. The film is free-standing and has that mean ε, and the sunlight is AM1.5G. The sphere is far smaller than the wavelength, and a value for a range is a mean over photon energy.", "r²SCAN puts the filled d bands of Cu too high, so any transitions from them begin too low, in a true metal by some tenths of an eV. These are the figures of the magnetic order that is given, and can change much with that order. The plasma energy and colour can be far off if the moments are false.", "The lowest plasmon is taken as the first energy at which ε₁ rises through zero with an ε₂ under 2, or under 5 if that zero is sharp. The strongest peak of energy loss can lie far higher. Over 8 eV ε₁ often grazes zero, so the plasmon can be many eV wide, and another zero could have counted. Its energy hasn't been tested against measurement.", "The remaining notes are on the crystal's structure and ground state.", "r²SCAN can give a metal moments that are too large, or that the real one lacks, and can choose the wrong order."], "caution": "The crystal's structure or ground state is in some doubt; see the notes after the results.", "values": {"unscreened_plasma_energy_of_free_electrons_eV": 4.23, "least_unscreened_plasma_energy_over_polarisations_eV": 3.69, "polarisation_of_plasmon_and_onset": "along a", "lowest_plasmon_eV": 15.14, "interband_onset_eV": null, "reflectance_percent": {"450 nm": 43, "550 nm": 55, "633 nm": 60, "650 nm": 61}, "permittivity_at_633_nm": {"ε1": -6.7, "ε2": 16}, "interband_ε2": {"0.5 eV": 68, "0.75 eV": 48, "1 eV": 36, "1.25 eV": 34, "1.5 eV": 26, "2 eV": 16, "3 eV": 9.1, "5 eV": 9.4}, "plasmonic_quality_−ε1/ε2_at_633_nm": 0.41, "colour_CIELAB": {"L*": 79, "a*": -1, "b*": 11, "C*": 11}, "sunlight_absorbed_by_an_opaque_piece_percent": 39, "daylight_through_a_10_nm_film_percent": 30, "width_of_hyperbolic_range_eV": 0.0, "absorption_of_a_small_sphere_in_water_um2_per_um3": {"400 to 700 nm": 22, "700 to 1350 nm": 4.9}, "mean_interband_ε2_from_800_to_2500_nm": 40}, "structure": {"cell": {"a": 3.969, "b": 5.283, "c": 8.018}, "sites": [["Zr", "4i", 0, 0, 0.2989], ["Cu", "4g", 0, 0.2717, 0], ["Ga", "2b", 0, 0.5, 0.5]], "relaxed_in": "r²SCAN", "starting_structure": "a calculated one from the Alexandria database"}, "ground_state": {"method": "r²SCAN", "program": "dft", "energy_above_hull_meV_per_atom": 85, "magnetic_order": "ferromagnetic", "kind_of_order_is_decided_in_this_method": false}, "notes_on_the_results": {"notes": ["The free electrons' plasma energy is 4.23 eV (4.7 along a, 4.2 along b and 3.7 along c). The plasmon is given for light polarised along a, where the crystal conducts best. That polarisation's ε₁ first rises through zero at 2.53 eV, but with an ε₂ of 8.3 that is too damped to count as a plasmon. The lowest zero that is sharp, or has little loss, is the plasmon at 15.14 eV.", "Up to 8 eV, the mean ε₂ of the transitions between bands has a local peak of 7.0 at 7.3 eV. For light polarised along a, the ε₂ of the transitions between bands is already over 1 at 0.3 eV, the lowest energy that is looked at, so no onset is given. A clear window, in which it stays under 1 just above the plasmon, is looked for only where the plasmon lies under 5 eV.", "At 633 nm, depending on the polarisation, it reflects 60% along a, 62% along b and 58% along c, a contrast of 3 points by the unrounded values.", "The absorption of a small sphere of it in water has no strong, clear peak between 0.5 and 5 eV, but rises to 53 μm² per μm³ by 5 eV. The sphere's plasmon needs ε₁ near −3.5 and a small ε₂.", "From 3.17 eV to 5.04 eV, ε₁ is negative for one polarisation and positive for another, and that is the widest of several such stretches. But to count as hyperbolic it has to be larger in size than ε₂ in both, and no such range is 0.05 eV wide. Within that stretch it comes nearest at 3.68 eV, where ε is 2.9 + 9.7i along a, −1.7 + 9.9i along b and 3.2 + 11i along c.", "The remaining notes are on the crystal's structure and ground state.", "The magnetic order is undecided, since the lowest states are too close to rank with confidence."]}, "run_times": {"this_property": ["r²SCAN single point with independent-particle optics (5 atoms, 1,920 k-points, 480-point k-mesh for the optics, 76 bands, k·p interpolation between the k-points, spin-polarised): 54 s on 16 vCPUs (Intel Xeon)."]}}